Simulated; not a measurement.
{"formula": "Mg2BrCl3", "space_group": "R-3m", "property": "point defect", "of": {"defect": "Cl vacancy"}, "method": {"name": "HSE06 supercell at one k-point, with the atoms held where r²SCAN+rVV10 left them after a search in PBEsol, and corrected for its size", "program": "VASP 6.6.1, with our DFT code for the band gap and the permittivities, and pydefect 0.10.1 for the correction", "known_error": "Seven anion vacancies' levels were 0.5 eV from measured ones on average."}, "notes": ["Charges from +1 to −3 were calculated, in a supercell of 48 atoms whose images lie 10.4 Å apart. There, at one mean-value k-point, away from Γ, VASP relaxed 14 defect structures with PBEsol, and then, with r²SCAN+rVV10, the best at each charge that the defect held. A relaxation stops, often at its first step in the second functional, once it is predicted to gain under 4 meV more in the first or 8 meV in the second, and that gain is counted. One that runs out of steps may have up to 50 meV left. The size correction (after Kumagai and Oba) uses a static permittivity of 3.5 to 6.3 by axis.", "The remaining notes are on the crystal's structure and ground state.", "The gap of a halide in r²SCAN+rVV10 is typically 25 to 35% too narrow, by our tests."], "caution": "Some of these results are doubtful; see the notes after them.", "structure": {"cell": {"a": 7.346, "c": 18.01}, "sites": [["Mg", "3a", 0, 0, 0], ["Mg", "9e", 0.5, 0, 0], ["Br", "6c", 0, 0, 0.2459], ["Cl", "18h", 0.1657, 0.8343, 0.5921]], "relaxed_in": "r²SCAN+rVV10", "starting_structure": "a calculated one from the Alexandria database"}, "values": {"host_band_gap_eV": 6.52, "stable_charges": [1, 0, -1], "further_charges_may_be_stable": true, "transition_levels": [{"charges": "+1/0", "above_valence_band_eV": 4.57, "below_conduction_band_eV": 1.95}, {"charges": "0/-1", "above_valence_band_eV": 4.94, "below_conduction_band_eV": 1.58}]}, "ground_state": {"method": "r²SCAN+rVV10", "program": "our DFT code", "energy_above_hull_meV_per_atom": 5, "magnetic_order": "none"}, "notes_on_the_results": {"notes": ["VASP then ran HSE06 on three of the defect's structures and on the perfect cell, with the atoms held. Those are the states that were stable in r²SCAN or might become so, and the hybrid hasn't tested any other charge. The valence-band top is the perfect cell's highest level, moved by r²SCAN's step from its k-point to the true top, and the gap of 6.5 eV is HSE06's by our DFT code.", "As the Fermi level rises through the gap, the defect's charge goes from +1 to 0, then −1. (+1/0) lies 4.57 eV above the valence-band top and 1.95 eV below the conduction-band bottom. (0/−1) lies 4.94 eV above the valence-band top and 1.58 eV below the conduction-band bottom.", "Counting from the valence-band top, the study from r²SCAN+rVV10's energies, in the same gap, has (+1/0) at 4.45 eV; (0/−1) at 5.04 eV.", "At a charge of +1, its 3 nearest Mg (at first 2.51 Å away) move about 0.3 Å outwards. At a charge of 0, with one unpaired electron and 80% of the atoms' spin on one Br, three Mg and two Cl, its 3 nearest Mg (at first 2.51 Å away) move about 0.05 Å inwards. At a charge of −1, its 3 nearest Mg (at first 2.51 Å away) move about 0.35 Å inwards.", "The study in r²SCAN has these doubts, which the hybrid hasn't tested. With the Fermi level at the valence-band top, Br on Cl's site and a distant vacancy of Br together cost 0.7 eV less, so there this vacancy may turn into such a pair.", "HSE06 often makes so wide a gap too narrow, by a few tenths of an eV or, in the widest, by over 2 eV, so levels may lie further from one edge or both than is given, and one just inside the true gap may be missed."]}, "run_times": {"this_property": ["Our DFT code, r²SCAN single point, 2 runs (12 atoms): 6 s (3×3×3 k-mesh) and 7 s (5×5×5 k-mesh) on 4 vCPUs.", "Our DFT code, r²SCAN single point with band energies, 3 runs (12 atoms): from 6 s (3×3×3 k-mesh, bands at 3 k-points) to 8 s (4×4×4 k-mesh, bands at 4 k-points) on 4 vCPUs, summing to 22 s.", "Our DFT code, HSE06 single point (12 atoms, 25 k-points): 17 s on 16 vCPUs (Intel Xeon).", "Our DFT code, r²SCAN DFPT Γ-point phonons, permittivity and Born charges with their ground state (12 atoms, 3×3×3 k-mesh, further k-points of its own for the field's response): 21 s on 16 vCPUs (Intel Xeon).", "pydefect, finite-size charge corrections, 17 runs: 2 to 3 s each on 4 vCPUs, summing to 36 s.", "Its runs, timed or not, include those on the perfect crystal, and the semilocal search for the defect's structures."]}}